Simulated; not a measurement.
{"formula": "AcAl2CrO6", "space_group": "C2/c", "property": "refractive index and optical absorption", "method": {"name": "r²SCAN+U by independent particles, moved to HSE06's gap, without excitons, local fields, phonons or spin–orbit coupling", "program": "dft", "known_error": "We have no test on magnets, and in our tests on 54 other crystals with direct gaps over 1.2 eV, it missed the refractive index measured below the gap by 3% on average."}, "notes": ["In a magnet one shift for all transitions is crude, and those within an ion's own shell, which colour many such crystals, are missing.", "The onsets share the error of HSE06's gap. In our tests on 44 magnetic insulators of 3d metals, HSE06 missed the measured gap, mostly an edge of absorption, by 0.7 eV on average, and was usually too wide.", "Coordinates of k are in the reciprocal axes of the conventional cell.", "The remaining notes are on the crystal's structure and ground state.", "In our tests on oxides, the gap in r²SCAN with a U missed measured ones by 0.5 eV on average, and was about as often too wide as too narrow.", "r²SCAN+U can choose the wrong magnetic order, or give one to a crystal that really has none."], "caution": "The crystal's structure or ground state is in some doubt; see the notes after the results.", "values": {"refractive_index_at_long_wavelengths": 1.85, "electronic_permittivity": 3.41, "refractive_index_at_589_nm": 1.87, "refractive_index_at_589_nm_by_polarisation": {"at 7° from a": 1.85, "along b": 1.88, "nearly perpendicular to the ab plane": 1.88}, "birefringence_at_long_wavelengths": 0.034, "birefringence_at_589_nm": 0.035, "abbe_number": 48, "onset_of_direct_absorption_at_1_per_μm_eV": 4.73, "onset_above_band_gap_eV": 0.11, "onset_of_direct_absorption_at_10_per_μm_eV": 6.47, "direct_absorption_at_589_nm_per_μm": 0, "efficiency_of_an_ideal_solar_cell_0.5_μm_thick_by_direct_absorption_percent": 0.0}, "structure": {"cell": {"a": 10.038, "b": 9.206, "c": 5.484, "beta": 105.75}, "sites": [["Al", "8f", 0.215, 0.0963, 0.3079], ["Cr", "4e", 0, 0.4141, 0.25], ["Ac", "4e", 0, 0.8128, 0.25], ["O", "8f", 0.1033, 0.42, 0.6215], ["O", "8f", 0.1358, 0.2637, 0.2043], ["O", "8f", 0.1477, 0.0156, 0.538]], "relaxed_in": "r²SCAN+U (U = 1 eV on Cr)", "starting_structure": "a calculated one from the Alexandria database"}, "ground_state": {"method": "r²SCAN+U", "program": "dft", "energy_above_hull_meV_per_atom": 44, "magnetic_order": "ferromagnetic", "kind_of_order_is_decided_in_this_method": false}, "notes_on_the_results": {"notes": ["Every transition is moved up by 1.53 eV, which makes the least direct gap 4.71 eV, as in HSE06. The band gap in HSE06 is 4.63 eV, and without phonons nothing is absorbed between the two.", "The transition across r²SCAN+U's least direct gap, at a point near k = (0, 0.08, 0.38), is weak: its Kane energy 2|p|²/m is 0.03 eV, as a mean over polarisations. The first transition at that point whose mean Kane energy is 1 eV or more lies 3.00 eV higher.", "Some polarisation reaches 1 per μm at 4.71 eV, and at 4.97 eV all of them do, a spread of 0.27 eV. The first polarisation lies along a and the last along c, 71° apart.", "Up to 12 eV, the mean ε₂, smoothed by 0.1 eV, has peaks of 3.4 at 8.0 eV and 3.2 at 9.0 eV.", "The remaining notes are on the crystal's structure and ground state.", "The magnetic order is undecided, since the lowest states are too close to rank with confidence.", "The gap depends on the order: in r²SCAN+U and on the same k-points, another state, with opposed spins and no net moment, has a gap that is 0.08 eV wider."]}, "run_times": {"this_property": ["HSE06 single point with band energies (20 atoms, 24 k-points, bands at 6 k-points, spin-polarised): 75 s on 32 vCPUs (AMD EPYC).", "r²SCAN+U single point with independent-particle optics, 2 runs (20 atoms, 192 k-points, spin-polarised): 67 s (1 k-point for the optics, 65 empty bands) and 15 min (90 empty bands, k·p interpolation between the k-points) on 16 vCPUs (Intel Xeon).", "Together these used 4.9 vCPU-hours."]}}